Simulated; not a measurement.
{"title": "A matched pair for the selective deposition of TiN: TiI₄, with BuSH as the inhibitor, on Ru(0001) and on SiO₂", "precursor": "TiI₄ [titanium tetraiodide]", "inhibitor": "BuSH [butanethiol]", "co-reactant": "NH₃ [ammonia]", "series": ["Selective deposition: TiI₄ [titanium tetraiodide], after BuSH [butanethiol], on two surfaces. The first is each member in turn, and the second is amorphous SiO₂ with 4.1 OH per nm²", "Selective deposition: each precursor, after BuSH [butanethiol], on two surfaces. The first is bare Ru(0001), and the second is amorphous SiO₂ with 4.1 OH per nm²"], "method": "Plane-wave PAW DFT, on periodic slabs. Learned potentials quenched any glass and proposed the poses and paths, and r²SCAN+rVV10 refined the lowest, so it gives the structures, bond lengths and charges. The other functionals' energies are single points on those structures, with hybrids only where the slab has a gap. A lower pose or path may exist, and only a few sorts of first reaction were searched. On a layer those were up to three sorts at what is left of the surface, and one attack on the inhibitor.", "known_errors": "Such calculations failed our test of whether they predict a measured selectivity. A kinetic rule, which we fixed beforehand, turned their energies into a call of growth on one surface, on the other, or with no selectivity. It was right for 22 of 50 published cases (44%), where always saying “no selectivity” is right for 25. Of the 25 selective cases it got 6 and had 3 backwards, and it called 9 of the other 25 selective. Where all the functionals agreed it was right for 19 of 38. On 24 further cases it got 11, as does that same guess. This tests the slabs, the energies and that rule together, and says nothing of any one energy's accuracy. The simpler comparisons of rates that are given here weren't tested themselves, and neither they nor the methods' agreement should be read as a forecast of whether or where a film grows. Each surface is one small, ideal patch, which is taken to stay as it is. A rate is that of the most reactive site that was found, however scarce, so a face with few such sites can seem as reactive as one with many. Steps, grain boundaries, dirt, later reactions, the precursor's decomposition in the gas and the growth of nuclei are left out, so a ratio of first steps' rates isn't a film's selectivity. This method's transition states missed our check against measurements: r²SCAN+rVV10 put 18 of 19, mostly of small molecules on silicon and metals, lower against the gas than experiments do, and was off by 0.38 eV on average (76% of their mean size, or 3.7 decades in a rate at 250 °C), and rev-vdW-DF2 by 0.30 eV (59%). A second check judged r²SCAN+rVV10's mean errors by pass marks that we fixed beforehand. Its measurements are mostly of small molecules, and its desorptions mostly of weakly bound ones, near 200 K. The 55 free-energy barriers to desorption from metals were 22% off, mostly too high, which passes, but is no better than guessing one value for all (rev-vdW-DF2 was 30% off, mostly too low, and misses). Without Au and Ag r²SCAN+rVV10's error is 32%, which would miss. The 31 on bare oxides and graphite were 18% off, which passes (rev-vdW-DF2 was 29% off, and misses). The 20 prefactors of desorption were 1.5 decades off, mostly too high, which only just passes, but is no better than guessing one value for all. The 16 free-energy barriers to a first reaction on metals were 26% off, mostly too low, which misses (rev-vdW-DF2 was 26% off, mostly too low, and misses). The 14 free-energy barriers to a layer's decomposition on metals were 51% off, mostly too high, which misses, and is no better than guessing one value for all (rev-vdW-DF2 was 50% off, and misses). The worst was four times too high, in a perfect layer that left its fragments no free site, and 3 more layers gave no value. The 10 chances that a precursor reacts at a collision were 4.2 decades off, too high in 8, which misses, and is no better than guessing one value for all (rev-vdW-DF2 was 4.0 decades off, too high in 8, and misses). About half of those references are our estimates from the dose that saturates a face, whereas the calculation is for its best site. The 12 chances that H₂ or CH₄ reacts at a collision with a metal were 1.6 decades off, too high in 12, which passes (rev-vdW-DF2 was 1.0 decades off, too high in 10, and passes). The 43 full layers' densities were 27% off, which misses. On metals the outcome was right for 42 of 43 molecules that react on heating, and 18 of 27 that leave whole, which misses. Another 5 of its slowest cases hadn't ended. No rate was checked for a precursor of Mo, Ru or Hf, on a native oxide, or for any precursor on a layer. The SiO₂ slab isn't in its lowest form. The values here count from the slab as it was prepared, unless they say otherwise.", "definitions": "Energies are electronic ones, in eV, with no zero-point term. A binding energy, a top and a reaction energy count from the surface and the molecule apart, and are negative where they lie lower. A reaction's top is its highest saddle, or what stands in for one, and its products may lie higher still. Its barrier is that top above the whole molecule's bound state, as it's given. No barrier was searched between that state and the gas or a path's start, so the desorption barrier is taken as the binding's size. A reaction's values are those of the site where its path was followed, and its product may lie lower at another. A table of the fastest reaction's rates takes each method's own fastest at each temperature. But on a layer each reaction's way in from the gas was followed too, and gives the top where it's the harder step. A layer's loss counts from the intact layer, with any co-reactant apart. It's that of one of the better-held molecules, so a weaker one may go sooner, and the last ones later. A method that has no value for it is given r²SCAN+rVV10's in the fates. Those and the uptakes are a freshly dosed layer's, before any co-reactant. A star marks what is bound to the surface, and ·H a molecule or ligand that has taken up a hydrogen.", "rates": {"about": "Rates are by transition-state theory, from each named method's energies on r²SCAN+rVV10's structures, with a value for each temperature. The spread is the range of the methods' logarithms. rev-vdW-DF2 and optB88-vdW are close kin, so their agreement shows little. Gases are ideal, with their translation, rigid rotation, symmetry number and spin. Calculated vibrations are r²SCAN+rVV10's harmonic ones, of the whole molecule and of the surface's light atoms that it engages. A small imaginary one counts as real, and any under 50 cm⁻¹ is raised to that. Estimated vibrations come from a rule of ours, which turns a gas's rigid motions into soft vibrations and is fitted to calculated ones, so their prefactors are only typical ones. On 919 calculated states, most of them outside that fit, it misses the free energy's thermal part by 12% on average (about 13-fold in a rate at 280 °C), and by far more with bulky ligands, so it's shifted to match a like calculated state where there is one. Every site is taken to cover 0.2 nm², to match the calculated one, to ignore its neighbours and to trap each molecule that strikes it while it's empty. Desorption follows from that by detailed balance. “At once” marks a constant over kT/h, about 10¹³ s⁻¹, where this theory fails and no spread is given. A reaction's rate is how fast an unreacted site is converted for good, if that were its only reaction. A product can fall back until its by-product leaves, or until a further step uses it up, which is assumed to take a second. Only the time that a site spends unreacted is counted, so a rate can exceed that step's. A layer's group that leaves as a molecule counts as lost only once it's in the gas. An H atom that splits off an arriving molecule on a metal is assumed not to return. The rate includes the wait for a molecule, so it can't exceed the collisions, and methods that all reach that limit may still differ on the barrier. Tunnelling, other conformers and a weakly bound molecule's free gliding are left out, so the spread isn't the whole error. These are single steps on an ideal face, and not rates of growth.", "celsius": [250, 400, 550], "pressures_Pa": {"precursor": 10, "inhibitor": 100, "co-reactant": 100}}, "surfaces": {"Ru(0001)": {"is": "bare Ru(0001)", "work_function_eV": {"r²SCAN+rVV10": 5.15}}, "SiO₂": {"is": "amorphous SiO₂ with 4.1 OH per nm²", "note": "This is one patch of 1.5 nm² of one glass, whose sites differ from each other and from other patches'. It has strained small rings, and hollows about 5 Å deep.", "slab's_band_edges_from_the_vacuum_eV": {"r²SCAN+rVV10": {"highest_filled": -8.15, "lowest_empty": -1.93}, "HSE06-D3(BJ)": {"highest_filled": -9.09, "lowest_empty": -1.75}}}}, "precursor_on_the_clean_surfaces": {"SiO₂": {"cell": "1.45 nm², 101 atoms before the gas, 1×1 k-points and 540 eV", "whole_molecule": {"held_by": "2 bonds between its Ti and the face's O and 1 hydrogen bond between its I and the face's H", "shortest_distances_Å": {"its Ti to the face's O": 2.2, "its I to the face's H": 2.68}, "its_most_stretched_bond": "Ti–I, by 7%", "bader_charge_of_the_bound_molecule_e": -0.02, "binding_energy_eV": {"r²SCAN+rVV10": -0.78, "rev-vdW-DF2": -0.57, "optB88-vdW": -0.82, "HSE06-D3(BJ)": -1.07, "ωB97M-V": -0.9, "spread": "0.50 eV (64%)"}, "vibrations": "calculated"}, "fastest_reaction_by_r²SCAN+rVV10_at_400_C": {"equation": "O–H* + TiI₄ → O–TiI₃* + HI", "sort": "exchange of its I with the face's O–H", "lengths_at_its_top_Å": {"O–H, parting": 1.11, "H–I, forming": 2.01, "Ti–O, forming": 1.94}, "reaction_energy_with_the_by_product_in_the_gas_eV": {"r²SCAN+rVV10": -0.48, "rev-vdW-DF2": -0.46, "optB88-vdW": -0.64, "HSE06-D3(BJ)": -0.74, "ωB97M-V": -0.68, "spread": "0.28 eV (58%)"}, "desorption_barrier_of_the_by_product_eV": {"r²SCAN+rVV10": 0.24, "rev-vdW-DF2": 0.22, "optB88-vdW": 0.32, "HSE06-D3(BJ)": 0.34, "ωB97M-V": 0.26, "spread": "0.12 eV (50%)"}, "vibrations": "calculated", "log10_prefactor_per_second_at_400_C": 12.3, "notes_on_the_results": {"doubts": ["A path with a saddle 0.10 eV lower was passed over, for its poorer product or its other stages."]}}}}, "inhibitor_on_the_clean_surfaces": {"Ru(0001)": {"cell": "1.01 nm², 64 atoms before the gas, 3×3 k-points and 510 eV", "whole_molecule": {"held_by": "2 bonds between its S and the face's Ru", "shortest_distances_Å": {"its S to the face's Ru": 2.3}, "bader_charge_of_the_bound_molecule_e": -0.01, "binding_energy_eV": {"r²SCAN+rVV10": -2.08, "rev-vdW-DF2": -1.77, "optB88-vdW": -1.71, "spread": "0.37 eV (18%)"}, "vibrations": "calculated", "desorption": {"log10_prefactor_per_second_at_400_C": 18.0, "log10_rate_constant_per_second": {"r²SCAN+rVV10": [-1.2, 3.1, 5.8], "rev-vdW-DF2": [1.8, 5.5, 7.7], "optB88-vdW": [2.4, 5.9, 8.1], "spread": [3.6, 2.8, 2.3]}}}, "fastest_reaction_by_r²SCAN+rVV10_at_400_C": {"equation": "BuSH → SBu* + H*, by S–H scission", "sort": "scission of its S–H bond", "lengths_at_its_top_Å": {"S–H, parting": 1.4}, "bader_charge_of_the_gas's_atoms_at_its_end_e": -0.54, "vibrations": "calculated", "log10_prefactor_per_second_at_400_C": 12.3}, "other_reactions": [{"equation": "BuSH → C₄H₉S* + H*, by C–H scission", "doubts": ["Some of these results are doubtful; see the notes after them."], "notes_on_the_results": {"doubts": ["Its reaction energy is that of a lower form of the product, to which no way was calculated."]}}]}, "SiO₂": {"cell": "1.45 nm², 101 atoms before the gas, 1×1 k-points and 540 eV", "whole_molecule": {"held_by": "2 hydrogen bonds between its S and the face's H", "shortest_distances_Å": {"its S to the face's H": 2.17}, "bader_charge_of_the_bound_molecule_e": 0.09, "binding_energy_eV": {"r²SCAN+rVV10": -0.94, "rev-vdW-DF2": -0.9, "optB88-vdW": -1.14, "HSE06-D3(BJ)": -1.03, "ωB97M-V": -0.94, "spread": "0.24 eV (26%)"}, "vibrations": "calculated", "desorption": {"log10_prefactor_per_second_at_400_C": 17.2, "log10_rate_constant_per_second": {"r²SCAN+rVV10": [9.5, 11.2, 12.3], "rev-vdW-DF2": [9.9, 11.6, 12.6], "optB88-vdW": [7.5, 9.7, 11.1], "HSE06-D3(BJ)": [8.6, 10.6, 11.8], "ωB97M-V": [9.5, 11.3, 12.3], "spread": [2.4, 1.9, 1.5]}}}, "fastest_reaction_by_r²SCAN+rVV10_at_400_C": {"equation": "OH* + BuSH → SBu* + H₂O", "sort": "condensation of its S–H with the face's O–H group", "lengths_at_its_top_Å": {"S–H, parting": 1.68, "Si–O, parting": 1.74, "H–O, forming": 1.16, "Si–S, forming": 2.47}, "desorption_barrier_of_the_by_product_eV": {"r²SCAN+rVV10": 0.2, "rev-vdW-DF2": 0.06, "optB88-vdW": 0.13, "HSE06-D3(BJ)": 0.06, "ωB97M-V": 0.17, "spread": "0.14 eV (70%)"}, "vibrations": "calculated", "log10_prefactor_per_second_at_400_C": 11.9}, "other_reactions": [{"equation": "BuSH → SBu* + H*, by S–H scission, opening one of the face's Si–O bonds", "notes_on_the_results": {"doubts": ["At 400 °C its product mostly falls back.", "A path with a saddle 0.12 eV lower was passed over, for its poorer product or its other stages."]}}]}}, "inhibitor_layers": {"Ru(0001)": {"form": "a layer of C₄H₉S from BuSH, held by S–Ru bonds (BuSH → C₄H₉S* + ½ H₂)", "molecules_in_the_cell": 9, "molecules_per_nm2": 5.7, "height_Å": 7.7, "bonds_to_the_face": {"S–Ru": {"for_each_molecule": 2.8, "mean_Å": 2.37}}, "share_of_the_face_hidden_from_above": 0.99, "widest_opening_from_above_Å": 0.2, "widest_opening_with_one_missing_Å": 2.3, "energy_of_adding_the_first_eV": {"r²SCAN+rVV10": -2.93, "rev-vdW-DF2": -2.64, "optB88-vdW": -2.6, "spread": "0.33 eV (11%)"}, "loss_by_heat": {"equation": "C₄H₉S* → C₄H₉* + S*", "doubts": ["Some of these results are doubtful; see the notes after them."], "reaction_energy_eV": {"r²SCAN+rVV10": 0.16, "rev-vdW-DF2": 0.11, "optB88-vdW": 0.09, "spread": "0.07 eV (44%)"}, "vibrations": "calculated and estimated", "log10_rate_of_crossing_its_top_per_molecule_per_second": {"r²SCAN+rVV10": [6.3, 7.8, 8.8], "rev-vdW-DF2": [6.8, 8.2, 9.1], "optB88-vdW": [6.5, 8.0, 8.9], "spread": [0.5, 0.4, 0.3]}, "notes_on_the_results": {"doubts": ["By r²SCAN+rVV10 at 400 °C its product mostly falls back, so its rate of crossing is an upper limit on its decomposing by this path.", "In C₄H₉S* → C₄H₉* + S* nothing was followed to the gas. Its products were reached by no joined path, and may still lie far above their lowest places. So the molecule may decompose nearly as fast as it crosses that top.", "Its reaction energy is that of a lower form of the product, to which no way was calculated.", "The layer is crowded, in that its weakest molecule gains 1.0 eV less than a lone one in r²SCAN+rVV10. Any one molecule's loss can relieve that, so a fast loss may only thin the layer.", "Some states of C₄H₉S* → C₄H₈ + SH* were found at another of the layer's molecules than its first path, so the atoms that are listed for those may be a bystander's."]}}, "loss_by_NH₃": {"equation": "C₄H₉S* + NH₃ → BuSH + NH₂*", "doubts": ["Some of these results are doubtful; see the notes after them."], "reaction_energy_with_the_by_product_in_the_gas_eV": {"r²SCAN+rVV10": 1.81, "rev-vdW-DF2": 1.71, "optB88-vdW": 1.83, "spread": "0.12 eV (7%)"}, "vibrations": "calculated", "log10_rate_per_molecule_per_second": {"r²SCAN+rVV10": [-9.7, -7.1, -5.4], "rev-vdW-DF2": [-10.3, -7.6, -5.8], "optB88-vdW": [-10.2, -7.5, -5.7], "spread": [0.6, 0.5, 0.4]}, "notes_on_the_results": {"doubts": ["A stretch of its way has no located saddle, and a higher one may lie there.", "This is of NH₃'s binding. The face has rearranged under the bound molecule, in that 1 of its Ru–S bonds parted. The binding includes that, and no barrier to it was searched for.", "The layer is crowded, in that its weakest molecule gains 1.0 eV less than a lone one in r²SCAN+rVV10. Any one molecule's loss can relieve that, so a fast loss may only thin the layer."]}}}, "SiO₂": {"form": "a layer of C₄H₉S from BuSH, held by S–Si bonds, in place of some of the face's OH (BuSH + OH* → C₄H₉S* + H₂O)", "molecules_in_the_cell": 5, "molecules_per_nm2": 3.4, "height_Å": 3.5, "bonds_to_the_face": {"S–Si": {"for_each_molecule": 1.0, "mean_Å": 2.11}}, "share_of_the_face_hidden_from_above": 0.94, "widest_opening_from_above_Å": 1.6, "widest_opening_with_one_missing_Å": 2.4, "face's_protons_left_in_the_cell": {"O–H": 1}, "energy_of_adding_the_first_eV": {"r²SCAN+rVV10": 0.24, "rev-vdW-DF2": 0.19, "optB88-vdW": 0.06, "HSE06-D3(BJ)": 0.06, "ωB97M-V": 0.2, "spread": "0.18 eV (75%)"}, "notes_on_the_results": {"doubts": ["By r²SCAN+rVV10 this form wouldn't be taken up in 100 s at 100 Pa and then stay for a second, between 100 and 300 °C, so the layer may not form.", "At 200 °C, with the inhibitor at 100 Pa and what it gives off at 0.1 Pa, this layer's free energy is about 1.7 eV a cell above that of the clean face, by r²SCAN+rVV10 and a lone molecule's thermal terms. So it would fill only with more of the inhibitor, or less of that gas."]}}}, "precursor_on_a_full_layer": {"Ru(0001)": {"note": "These take the layer as given, though r²SCAN+rVV10 doesn't show it to stay at 250 or 400 or 550 °C.", "whole_molecule": {"held_by": "no bond or hydrogen bond, going by distances", "shortest_distances_Å": {"its I to an inhibitor's H": 3.09}, "height_of_its_Ti_above_the_undisturbed_layer's_highest_heavy_atom_Å": 3.2, "bader_charge_of_the_bound_molecule_e": -0.36, "binding_energy_eV": {"r²SCAN+rVV10": -0.83, "rev-vdW-DF2": -0.69, "optB88-vdW": -0.9, "spread": "0.21 eV (25%)"}, "vibrations": "estimated", "desorption": {"log10_prefactor_per_second_at_400_C": 17.4, "log10_rate_constant_per_second": {"r²SCAN+rVV10": [10.7, 12.2, 13.1], "rev-vdW-DF2": [12.1, "at once", "at once"], "optB88-vdW": [10.0, 11.7, 12.7], "spread": [2.1, null, null]}}}}, "SiO₂": "It wasn't calculated, since this layer isn't shown to stay at any of these temperatures, by any of the methods."}, "precursor_on_a_layer_with_one_molecule_missing": {"Ru(0001)": {"note": "These take the layer as given, though r²SCAN+rVV10 doesn't show it to stay at 250 or 400 or 550 °C.", "doubts": ["Some of these results are doubtful; see the notes after them."], "not_searched": ["The products of scission of its Ti–I bond didn't keep their bonds as DFT relaxed them."], "whole_molecule": {"held_by": "the charge that it has traded with the surface, with no bond or hydrogen bond, going by distances", "shortest_distances_Å": {"its I to an inhibitor's H": 2.97}, "height_of_its_Ti_above_the_undisturbed_layer's_highest_heavy_atom_Å": 1.0, "bader_charge_of_the_bound_molecule_e": -0.51, "binding_energy_eV": {"r²SCAN+rVV10": -1.19, "rev-vdW-DF2": -0.87, "optB88-vdW": -1.15, "spread": "0.32 eV (27%)"}, "vibrations": "estimated", "desorption": {"log10_prefactor_per_second_at_400_C": 17.4, "log10_rate_constant_per_second": {"r²SCAN+rVV10": [7.3, 9.6, 11.0], "rev-vdW-DF2": [10.3, 11.9, 12.9], "optB88-vdW": [7.7, 9.9, 11.2], "spread": [3.0, 2.3, 1.9]}}}, "notes_on_the_results": {"doubts": ["The bound precursor is partly or wholly an ion, with no bond to the face or the layer. Such ions repel, so this binding holds only for about one to a cell, and doesn't show that they would fill the sites. No hybrid checked that transfer of charge, which semilocal functionals tend to overstate."]}}, "SiO₂": "It wasn't calculated, since this layer isn't shown to stay at any of these temperatures, by any of the methods."}, "comparison": {"about": "These are calculated steps on ideal slabs, and no forecast of whether or where a film grows, even where the methods agree. A rule that we built on such steps called 22 of 50 published cases of selective deposition rightly (44%), where always saying “no selectivity” gets 25. What follows comes from the same states as the rates above. The precursor's uptake is how often an empty site gains it for at least a second. Where the bound molecule stays that long, every collision is assumed to count, less any that a calculated saddle before that state turns back. Otherwise it's the collisions times the chance of its likeliest reaction that leaves its central atom there. It has a range where a product can fall back or carry that atom off, or where the whole molecule, if it ignored its neighbours, would fill most sites but leaves within a second, as the further step that uses that state up takes a second or no time. Where r²SCAN+rVV10 has a by-product leave within that second, its calculated exit is the further step, and gives no range. By our own criterion the inhibitor stays where a lone molecule takes the layer's form within 100 s at 100 Pa, and then can't return to the gas within a second. A form that loses an H to a metal, or an acidic one to a bare metallic nitride's N or a metal's adsorbed O (whose hop to the metal is assumed), stays instead unless it's over 0.2 eV uphill in free energy, with that H adsorbed or gone as H₂ at 0.1 Pa, and always where we lack the H's energy. The layer is then taken to be complete, unless heat removes one of its molecules, or takes one over the top of a scission on a metal (other than a β hydrogen's), within a second, which may only thin it, and the precursor then has no rate. Nor has it where a form that wouldn't last crosses such a top, or loses one of two fragments other than H, sooner than it returns to the gas. Otherwise, where no form stays the surface is taken to be clean, though a few molecules may still break there, and where only another form does, whose layer wasn't calculated, the precursor has no rate. A layer is full by our own cut-off on what a further molecule gains, and a missing molecule's site is as it was before the inhibitor came. Further bonds, cross-links and reactions of a molecule's leftover ligands are left out, and only a few sorts of loss were searched. A form that has given off a by-product is assumed not to return, though on a hydroxylated oxide it might, by taking a neighbouring OH's proton.", "the_inhibitor's_fate": {"Ru(0001)": {"r²SCAN+rVV10": ["thins or decomposes", "thins or decomposes", "thins or decomposes"], "rev-vdW-DF2": ["thins or decomposes", "thins or decomposes", "thins or decomposes"], "optB88-vdW": ["thins or decomposes", "thins or decomposes", "thins or decomposes"]}, "SiO₂": {"r²SCAN+rVV10": ["reacts too slowly to stay", "reacts too slowly to stay", "reacts too slowly to stay"], "rev-vdW-DF2": ["reacts too slowly to stay", "reacts too slowly to stay", "reacts too slowly to stay"], "optB88-vdW": ["reacts too slowly to stay", "reacts too slowly to stay", "reacts too slowly to stay"], "HSE06-D3(BJ)": ["reacts too slowly to stay", "reacts too slowly to stay", "reacts too slowly to stay"], "ωB97M-V": ["reacts too slowly to stay", "reacts too slowly to stay", "reacts too slowly to stay"]}}, "log10_of_the_precursor's_uptake_on_Ru(0001)_over_that_on_SiO₂": {"without the inhibitor": {"r²SCAN+rVV10": [2.6, 3.3, 3.7], "rev-vdW-DF2": [3.2, 3.8, 4.1], "optB88-vdW": [1.1, 2.1, 2.7], "spread": [2.1, 1.7, 1.4]}}, "at_400_C": {"the inhibitor": "By r²SCAN+rVV10, on Ru(0001) the inhibitor thins or decomposes, and on SiO₂ it reacts too slowly to stay. On Ru(0001) heat breaks up a better-held molecule of the layer in very roughly 10^-8 s (C₄H₉S* → C₄H₉* + S*, +0.2 eV), though its fragments may rejoin. What that leaves can differ from the calculated gap.", "without the inhibitor": "By r²SCAN+rVV10, on Ru(0001) the precursor binds by 5.7 eV and stays, and is assumed to be taken up at every collision, which is an upper limit, as any barrier on its way in is left out. On SiO₂ the precursor is taken up by reacting (O–H* + TiI₄ → O–TiI₃* + HI), at about 10^1 s⁻¹. On SiO₂ that reaction may have an easier way than the one that is given, so the rate may be too low. Its calculated uptake is at least tenfold faster on Ru(0001) by all 3 methods. It's over 1 s⁻¹ on both by all 3 methods."}}, "run_times": {"about": "Measured hours of all the calculations that this pair draws on, most of which other records share. A card is a GPU.", "programs": ["dft", "dft", "PET-MAD-S 1.6.0", "dft-python", "simple-dftd3 1.7"], "r²SCAN+rVV10": {"core_hours": 2448.5}, "rev-vdW-DF2": {"core_hours": 309.52}, "optB88-vdW": {"core_hours": 322.91}, "HSE06-D3(BJ)": {"core_hours": 16.46, "card_hours": 0.09}, "ωB97M-V": {"core_hours": 15.28, "card_hours": 0.16}, "searches, and other runs": {"core_hours": 713.28, "card_hours": 0.24}}}